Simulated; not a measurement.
{"fragment": "CH3C(CH)C(CH2)CH2", "formula": "C6H8", "face": "RuAl(100)", "about": "Part of a network of reactions for the thermal atomic layer deposition of RuAl on itself. The slab was cut from the crystal at rev-vdW-DF2's lattice (a = 2.993 Å), and is 8.8 Å thick, with its lowest 57% of atoms held and Al outermost. In rev-vdW-DF2 it had the lowest surface energy of 8 endings of 5 low-index faces that aren't polar, each in its smallest cell, at chemical potentials midway between those of the film's equilibria with its two neighbouring solids. In rev-vdW-DF2's tests of this slab with Cl, CO and an adatom, a finer k-mesh than the energies' moved an energy of adsorption by up to 0.02 eV (0.9%), a wider cell (where the site was the same) by 0.02 eV (0.9%), and more held layers by 0.02 eV (1.2%), where the percentages are of those energies' mean size.", "method": "Plane-wave PAW DFT. rev-vdW-DF2 made the structures and vibrations, from starts that learned potentials proposed, and r²SCAN+rVV10, optB88-vdW and RPBE are single points on those structures. optB88-vdW is close kin to rev-vdW-DF2, so their agreement shows little, and RPBE has no dispersion, so it binds large fragments too weakly. A star marks what is adsorbed. Each fragment is alone in its cell on a clean face, where a film that grows is crowded and rough. Energies are electronic, with no zero-point energy unless they say so. The slab is Al48Ru36, with its lowest 48 atoms held, in a cell of 1.07 nm² by 27.5 Å, with a dipole correction. Its k-mesh is 2×2 shifted for structures and 3×3 for energies, which are extrapolated from a Gaussian smearing of 0.2 eV. Each energy had a search for lower electronic states. rev-vdW-DF2's also tested for a magnet, and the other methods have spin only where it found one. Free molecules and solids were relaxed in rev-vdW-DF2 too, in cells and meshes of their own, and each method has one cutoff for them and the slab. Atoms count as bonded within 1.22 times the sum of their covalent radii plus 0.1 Å, and hollows of different stacking aren't told apart. Wavenumbers are with the slab held still, so by the reduced mass the stretch of a bond to one of its atoms is too low, by up to about half where that atom is much the lighter.", "search": "The learned potential PET-MAD relaxed 112 starts, which were made by docking it at random sites. It then tried 96 changes to the lowest. Another learned potential relaxed 144 more starts. DFT relaxed 3 of the proposed structures.", "known_errors": ["Against 9 binding energies of H, O and small molecules on Ru, Rh and Ir, derived from measurements, the mean absolute error was 0.33 eV (29% of the mean size) in rev-vdW-DF2, 0.49 (43%) in r²SCAN+rVV10, 0.33 (29%) in optB88-vdW and 0.29 (25%) in RPBE. In rev-vdW-DF2, all of them were too strong. RPBE's error is mostly that of NH₃ and two alkanes, which it binds too weakly or not at all. In rev-vdW-DF2, 7 differences between them of over 0.2 eV (0.61 on average) were 25% off, and 100% had the right sign. So rev-vdW-DF2 missed our pass mark (0.2 eV and 25%, with differences under 50% off and 85% right in sign). Trends between faces are barely tested. No measured case had a halogen, a precursor or a large ligand, or was on Mo or a compound.", "A random 75 early fragments were searched again, about three times as hard and from another seed. In rev-vdW-DF2 that found a state over 0.1 eV lower (3% of a mean formation energy) in 6 of them, by at most 0.8 eV. The larger ones among them had had about 50 to 65 starts on PET-MAD, where later ones have 112."], "first_starts_that_became_something_else_on_PET-MAD": {"cyclo[C(CH2)C(CH3)CHCH2]*": 2, "cyclo[C(CH2)C(CH3)CH2CH]*": 1, "CH3C(CH2)C(CH)CH2*": 1, "cyclo[C(C(CH)(CH3))CH2CH2]*": 1, "others": 2}, "formation_energy_eV": {"reaction": "6 CH4(g) → CH3C(CH)C(CH2)CH2* + 8 H2(g)", "rev-vdW-DF2": 5.07, "r²SCAN+rVV10": 5.95, "optB88-vdW": 4.87, "RPBE": 6.66, "range": "1.79 eV, 32% of their mean size (1.08 eV without RPBE)", "signs": "agree"}, "in_rev-vdW-DF2": {"bonded": "C to 1 Al (×3)", "bonds_to_the_slab_Å": {"C1–Al(s)": [2.02], "C9–Al(s)": [2.19], "C12–Al(s)": [2.17]}, "own_bonds_Å": {"C1–C3": 1.36, "C3–C4": 1.51, "C3–C8": 1.49, "C8–C9": 1.42, "C8–C12": 1.42}, "bader_charge_e": -1.65, "bader_charges_e": {"C1": -0.68, "C3": -0.06, "C4": 0.02, "C8": -0.01, "C9": -0.46, "C12": -0.46}, "work_function_eV": {"clean": 3.36, "with_it": 3.48}, "largest_move_of_a_slab_atom_Å": 0.24, "structure_Å": "C1 0.00 0.00 2.10; H2 0.91 -0.49 2.50; C3 -0.36 1.09 2.84; C4 0.45 1.59 4.02; H5 1.22 0.85 4.29; H6 -0.19 1.77 4.90; H7 0.95 2.54 3.79; C8 -1.58 1.89 2.54; C9 -1.48 3.29 2.37; H10 -2.39 3.88 2.54; H11 -0.57 3.78 2.74; C12 -2.80 1.19 2.33; H13 -2.84 0.16 2.69; H14 -3.72 1.76 2.52; Al(s) -0.48 -0.58 0.23; Al(s) -1.31 3.47 0.19; Al(s) -2.96 1.02 0.17"}, "run_times": ["a search for a fragment's poses with the learned potential PET-MAD (98 atoms): 736 s on 16 vCPUs (AMD EPYC).", "relaxations with a learned potential, and not DFT (98 atoms): 27 s on one shared H100.", "rev-vdW-DF2 relaxation of a slab, 4 runs (84 to 98 atoms): 28 to 282 s each on 16 vCPUs (AMD EPYC).", "rev-vdW-DF2 single point on a slab, with a search for lower electronic states, 3 runs (84 to 98 atoms): 16 to 285 s each on 16 vCPUs (AMD EPYC).", "r²SCAN+rVV10 single point on a slab, with a search for lower electronic states, 2 runs (84 to 98 atoms): 105 to 154 s each on 16 vCPUs (AMD EPYC).", "optB88-vdW single point on a slab, with a search for lower electronic states, 2 runs (84 to 98 atoms): 30 to 60 s each on 16 vCPUs (AMD EPYC).", "RPBE single point on a slab, with a search for lower electronic states, 2 runs (84 to 98 atoms): 25 to 45 s each on 16 vCPUs (AMD EPYC).", "rev-vdW-DF2 force constants of an adsorbate by finite differences in the DFT code, 3 runs (98 atoms): 435 to 534 s each on 16 vCPUs (AMD EPYC)."]}